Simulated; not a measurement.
{"step": "HI* → H* + I*", "face": "η₂-CuAl(001)", "about": "Part of a network of reactions for the thermal atomic layer deposition of CuAl on itself. The slab was cut from the crystal at rev-vdW-DF2's lattice (a = 12.064, b = 4.085, c = 6.914 Å), and is 11.3 Å thick, with its lowest 70% of atoms held and Al and Cu outermost. That cell is monoclinic, with β = 124.9°. In rev-vdW-DF2 it had the lowest surface energy of 43 endings of 6 low-index faces that aren't polar, each in its smallest cell, at chemical potentials midway between those of the film's equilibria with its two neighbouring solids. In rev-vdW-DF2's tests of this slab with Cl, CO and an adatom, a finer k-mesh than the energies' moved an energy of adsorption by up to 0.02 eV (1.6%), a wider cell (where the site was the same) by 0.01 eV (1.1%), and more held layers by 0.05 eV (3.6%), where the percentages are of those energies' mean size. The film is taken to be this form of the crystal, though it may grow in another, or be amorphous.", "method": "Plane-wave PAW DFT in our DFT code. rev-vdW-DF2 made the structures and vibrations, from starts that learned potentials proposed, and r²SCAN+rVV10, optB88-vdW and RPBE are single points on those structures. optB88-vdW is close kin to rev-vdW-DF2, so their agreement shows little, and RPBE has no dispersion, so it binds large fragments too weakly. A star marks what is adsorbed. Each fragment is alone in its cell on a clean face, where a film that grows is crowded and rough. Energies are electronic, with no zero-point energy unless they say so. The slab is Al60Cu55, with its lowest 80 atoms held, in a cell of 1.23 nm² by 27.5 Å, with a dipole correction. Its k-mesh is 2×2 shifted for structures and 3×3 shifted for energies, which are extrapolated from a Gaussian smearing of 0.2 eV. Each energy had a search for lower electronic states. rev-vdW-DF2's also tested for a magnet, and the other methods have spin only where it found one. Wavenumbers are with the slab held still, so by the reduced mass the stretch of a bond to one of its atoms is too low, by up to about half where that atom is much the lighter. Reactants and products are each at their lowest found, and apart, from runs that aren't among those timed here. Free molecules and solids were relaxed in rev-vdW-DF2 too, in cells and meshes of their own, and each method has one cutoff for them and the slab. Atoms count as bonded within 1.22 times the sum of their covalent radii plus 0.1 Å, and hollows of different stacking aren't told apart.", "search": "The learned potential PET-MAD began 18 scans and 40 guesses with the bonds half made, and refined the lowest, which it also tried at 24 other places. Another learned potential climbed from 32 copies of the lowest tops. DFT tried 1 of the lowest paths, and a lower one may exist. Moves between sites and conformers are taken to be faster than the step. One calculator jumped between all these structures, which is the likely cause of any warning on its trajectory's energy.", "known_errors": ["Against 15 barriers of small molecules on Ru, Rh, Ir and NiAl, derived from measurements (three are those of functionals that match molecular beams, one of them RPBE), the mean absolute error was 0.41 eV (46% of the mean size) in rev-vdW-DF2, 0.50 (55%) in r²SCAN+rVV10, 0.35 (39%) in optB88-vdW and 0.16 (18%) in RPBE. On average rev-vdW-DF2 put the 7 from the gas 0.56 eV (77%) too low, the 5 splittings on the surface 0.29 eV (31%) too low and the 3 recombinations 0.28 eV (22%) too high. In rev-vdW-DF2, 29 differences between them of over 0.2 eV (0.87 on average) were 58% off, and 86% had the right sign. So rev-vdW-DF2 missed our pass mark (0.2 eV and 25%, with differences under 50% off and 85% right in sign). RPBE met it. Trends between faces are barely tested. No measured case had a halogen, a precursor or a large ligand, or was on Mo or a silicide.", "A random 162 steps were searched again on PET-MAD alone, about three times as hard and from another seed. In rev-vdW-DF2 its top was over 0.1 eV lower (about 14% of a typical barrier) in 24, and that much higher in 11. Only 10 of the lower ones were converged saddles that lead to the products, and those were at most 0.5 eV lower.", "As a test of the program alone, VASP made r²SCAN+rVV10 single points on the same structures for 1099 steps of smaller fragments without spin. Its barriers differed from our DFT code's by a mean 0.004 eV (0.6% of their mean size), and by at most 0.03."], "outcome": "The top is a saddle that was converged on DFT's forces, with a negative curvature along its mode. DFT relaxations from its two sides gave the structures before and after it. Those could stop at 0.05 eV/Å, so either may be a shelf and no true minimum. The saddle's mode hardly changes the reacting I–H distance, so it's mainly another motion, such as a turn, a slide or an approach to the slab.", "top_above_the_reactants_eV": {"rev-vdW-DF2": 0.07, "r²SCAN+rVV10": 0.06, "optB88-vdW": 0.06, "RPBE": 0.05, "range": "0.02 eV, of values near zero (0.01 eV without RPBE)"}, "top_above_the_free_molecule_eV": {"rev-vdW-DF2": -0.31, "r²SCAN+rVV10": -0.32, "optB88-vdW": -0.36, "RPBE": 0.07, "range": "0.43 eV, 162% of their mean size (0.05 eV without RPBE)", "signs": "differ, but only by RPBE's"}, "reaction_energy_eV": {"rev-vdW-DF2": -1.73, "r²SCAN+rVV10": -1.77, "optB88-vdW": -1.85, "RPBE": -1.68, "range": "0.17 eV, 10% of their mean size (0.12 eV without RPBE)", "signs": "agree"}, "rates": {"about": "By transition-state theory, at kT/h over the highest in free energy of the top and the two sides, with no tunnelling, diffusion or count of equivalent paths. Where two fragments meet, a constant is per site, and is to be multiplied by both coverages. The adsorbate's atoms vibrate harmonically on a rigid slab, with imaginary modes and those under 50 cm⁻¹ raised to that, which understates the entropy of what is loosely bound.", "°C": [200, 300, 400], "forward": {"rev-vdW-DF2_zero_point_change_to_the_top_eV": -0.01, "rev-vdW-DF2_prefactor_over_the_top_at_300_°C_per_s": "3.1e+12", "log10_rate_constant_per_s": {"rev-vdW-DF2": [11.9, 12.0, 12.1], "r²SCAN+rVV10": [11.9, 12.0, 12.1], "optB88-vdW": [11.9, 12.0, 12.1], "RPBE": [12.1, 12.2, 12.2], "range": [0.2, 0.2, 0.1], "range_without_RPBE": [0.0, 0.0, 0.0]}}, "backward": {"rev-vdW-DF2_zero_point_change_to_the_top_eV": -0.03, "rev-vdW-DF2_prefactor_over_the_top_at_300_°C_per_s": "1.2e+13", "log10_rate_constant_per_s": {"rev-vdW-DF2": [-5.9, -2.6, -0.2], "r²SCAN+rVV10": [-6.3, -2.8, -0.4], "optB88-vdW": [-7.1, -3.5, -1.0], "RPBE": [-5.2, -1.9, 0.3], "range": [1.9, 1.6, 1.3], "range_without_RPBE": [1.2, 0.9, 0.8]}}, "from_the_gas": {"about": "Of an ideal gas that is trapped at every collision, and then either leaves or takes this step, on 15 sites a nm².", "collisions_per_site_and_s_at_10_Pa": [7100.0, 6500.0, 6000.0], "log10_chance_per_collision": {"rev-vdW-DF2": [0.0, -0.1, -0.2], "r²SCAN+rVV10": [0.0, -0.1, -0.2], "optB88-vdW": [0.0, -0.1, -0.1], "RPBE": [-3.1, -2.8, -2.6], "range": [3.1, 2.7, 2.5], "range_without_RPBE": [0.0, 0.0, 0.1]}}}, "in_rev-vdW-DF2": {"apart": {"HI*": "I to 1 Al", "H*": "H to 1 Al", "I*": "I to 2 Al"}, "along_the_path": {"before": {"eV_against_the_top_on_the_structures_mesh": -0.03, "parting_I1–H2_Å": 1.66, "bonded": "no bond to the slab"}, "top": {"eV_against_the_top_on_the_structures_mesh": 0.0, "parting_I1–H2_Å": 1.65, "bonded": "I to 1 Al"}, "after": {"eV_against_the_top_on_the_structures_mesh": -1.71, "parting_I1–H2_Å": 3.44, "bonded": "I to 2 Al; H to 1 Al"}}, "at_the_top": {"bonds_to_the_slab_Å": {"I1–Al(s)": [3.05]}, "own_bonds_Å": {"I1–H2": 1.65}, "bader_charge_e": -0.05, "bader_charges_e": {"I1": 0.01, "H2": -0.06}, "work_function_eV": {"clean": 4.09, "with_it": 3.83}, "largest_move_of_a_slab_atom_Å": 0.12, "wavenumbers_cm-1": "29i 20 40 110 203 2015", "structure_Å": "I1 0.00 0.00 2.87; H2 0.13 -1.61 3.22; Al(s) 0.69 0.34 -0.08"}}, "notes": ["No barrier was sought between the gas and its adsorbed state."], "run_times": ["a search for a fragment's poses with the learned potential PET-MAD (117 atoms): 174 s on 16 vCPUs (AMD EPYC).", "a search for a step's saddles with the learned potential PET-MAD (117 atoms): 908 s on 16 vCPUs (AMD EPYC).", "rev-vdW-DF2 search for a saddle and its ends in our DFT code, with the learned potential PET-MAD choosing the steps (117 atoms): 5,886 s on 16 vCPUs (Intel Xeon).", "rev-vdW-DF2 relaxation of a slab in our DFT code (115 atoms): 109 s on 16 vCPUs (Intel Xeon).", "rev-vdW-DF2 single point on a slab in our DFT code, with a search for lower electronic states, 3 runs (115 to 117 atoms): 61 to 696 s each on 16 vCPUs (AMD EPYC, Intel Xeon).", "r²SCAN+rVV10 single point on a slab in our DFT code, with a search for lower electronic states, 2 runs (115 to 117 atoms): 171 to 234 s each on 16 vCPUs (AMD EPYC, Intel Xeon).", "optB88-vdW single point on a slab in our DFT code, with a search for lower electronic states, 2 runs (115 to 117 atoms): 86 to 266 s each on 16 vCPUs (Intel Xeon).", "RPBE single point on a slab in our DFT code, with a search for lower electronic states, 2 runs (115 to 117 atoms): 43 to 183 s each on 16 vCPUs (AMD EPYC, Intel Xeon).", "searches for saddles and their ends with a learned potential, and not DFT (117 atoms): 35 s on one shared H100.", "rev-vdW-DF2 force constants of an adsorbate by finite differences in our DFT code (117 atoms): 342 s on 16 vCPUs (Intel Xeon)."]}